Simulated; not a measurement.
{"formula": "Cs2GeS4", "space_group": "C2/m", "property": "Bader charges", "method": {"name": "r²SCAN+rVV10, with Bader's analysis of the density", "program": "our DFT code", "known_error": "In our tests on over 100 crystals, our DFT code's and VASP's mean charges of an element differed by 0.01 e in the median, and by about 0.3 e at most, in perchlorates, where our DFT code's match a calculation with all the electrons."}, "notes": ["Sites are numbered by element in the order of the structure's list, and are given only where an element's atoms differ by 0.05 e or more.", "A Bader charge is not an oxidation state: in a salt it's usually smaller, and in an alloy it also counts how the atoms share the space.", "Our own script averages the atoms' charges, and gives any maximum of the density on a bond between two like atoms of a non-metal or metalloid to those atoms.", "The remaining notes are on the crystal's structure and ground state.", "The gap in r²SCAN+rVV10 is typically 20 to 30% too narrow, by our tests."], "caution": "The crystal's structure or ground state is in some doubt; see the notes after the results.", "structure": {"cell": {"a": 14.688, "b": 7.335, "c": 9.768, "beta": 122.42}, "sites": [["Cs", "4i", 0.0841, 0, 0.3493], ["Cs", "4i", 0.336, 0, 0.2122], ["Ge", "4i", 0.3427, 0, 0.7968], ["S", "4i", 0.1858, 0, 0.765], ["S", "4i", 0.3744, 0, 0.6067], ["S", "8j", 0.0795, 0.2559, 0.0306]], "relaxed_in": "r²SCAN+rVV10", "starting_structure": "a measured one from the Crystallography Open Database"}, "values": {"mean_charges_e": {"Cs": 0.82, "Ge": 1.39, "S": -0.76}, "charges_of_unlike_sites_e": {"S1": -1.03, "S2": -1.02, "S3": -0.5}, "mean_basin_volumes_Å3": {"Cs": 38.2, "Ge": 13.3, "S": 32.5}}, "ground_state": {"method": "r²SCAN+rVV10", "program": "our DFT code", "energy_above_hull_meV_per_atom": 0, "magnetic_order": "none"}, "notes_on_the_results": {"notes": ["The remaining notes are on the crystal's structure and ground state.", "Learned potentials relaxed some other structures of this formula and put them higher, and DFT didn't calculate them, so one may still be lower."]}, "run_times": {"this_property": ["Our DFT code, r²SCAN+rVV10 single point with Bader charges (14 atoms, 96 k-points): 14 s on 16 vCPUs (AMD EPYC)."]}}